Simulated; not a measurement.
{"property": "XPS core-level shifts at a defect", "host": "wurtzite BeO", "formula": "BeO", "space_group": "P6_3mc", "defect": "a vacancy of O next to a vacancy of O", "symbol": "v_O–v_O(0)", "charge": 0, "series": ["Core-level shifts of the host's atoms around native defects in wurtzite BeO"], "method": "Every value is calculated by DFT, and not measured, in the plane-wave PAW program VASP 6.6.1. The cell has 224 sites, on a lattice from r²SCAN in our DFT code, with one mean-value k-point, a cutoff of 410 eV and the PAW files Be_GW and O. The start is the lowest state of this charge in an earlier search of many sites, shapes and spins, in r²SCAN and HSE06. Its relaxation is in the meta-GGA r²SCAN, as a closed shell. That state's bonds, charges and core levels are used to choose at most three atoms, within 5.5 Å of the defect. On that structure, r²SCAN, the screened hybrid HSE06 and the GGA PBEsol give each one's binding energy as the difference of two total energies (ΔSCF), without and with a whole core hole. Its electron leaves the cell, the valence electrons relax, and the atoms and the other core electrons are held. The hole has no spin, and there is no spin–orbit coupling. Such an energy holds a constant of the PAW file, so only its shift is given, from a reference in the same supercell. Our own code aligns each cell with the perfect one by its far atoms' core levels, and takes out the potential of a charged defect's images, as Kumagai and Oba's point charges (Phys. Rev. B 89, 195205) in the crystal's calculated static permittivity. Bader charges are from critic2, with the smooth valence density summed in the whole density's basins, so they can differ from all-electron ones. The warm-ups start from neutral atoms' density, which in a charged cell draws a harmless warning from VASP's mixer (BRMIX).", "definitions": "A positive shift is to a higher binding energy. It's that between two peaks of one sample, with one Fermi level, in the limit of few defects. A defect that moves the Fermi level also moves all the peaks together, which isn't counted. A charged defect's own potential is counted, with no screening by free carriers or by a nearby defect of the other sign. The initial-state part is from the Kohn–Sham core level in the ground state, and the screening part is the rest, which is negative where the electrons screen the hole better than at the reference. The final state is the one that an SCF with a closed shell reached, and there are no satellites, widths or intensities. Few atoms lie beside a dilute defect, so a shift doesn't show that its peak could be seen. A small v is a vacancy.", "lab_check": "This method missed its lab check, whose mark was a mean miss of 25%. On 36 shifts of a host's atom with one or two known bonds changed, r²SCAN's mean miss was 0.63 eV, or 56% of the measured shifts' mean size (59% in HSE06 and 52% in PBEsol). Of the 34 that were measured at 0.3 eV or more, it gave 33 the right sign and 1 almost no shift, but it gave the smaller shift of Si–H in silicon the wrong sign. All are lines of O, C, Si, Ge or As, so no metal's line was checked, and none was measured at a lone defect in a bulk crystal. They are of the same bond at a surface, at an interface or in a film, where its strain, screening and charge differ. Our shift was too large in 13 of the 14 where our defect was charged (mostly O–H), and too small in 15 of the 22 where it was neutral. On 6 shifts between two forms of a guest, mostly in heavily doped or implanted samples, r²SCAN's mean miss was 2.55 eV (89%), with every sign right. Most of that miss is from two shifts in SiO₂ between forms of opposite charge, which it made about 2.5 times too large.", "known_error": "In our tests in r²SCAN, a cell about twice as large moved 35 shifts at 16 charged defects by a mean 0.02 eV (1.5% of their mean size) and at most 0.08, and 12 shifts at 6 neutral ones by a mean 0.04 eV (6%) and at most 0.15, at a deep defect in silicon. A cutoff of 600 eV with harder PAW files for the light elements moved 20 shifts by a mean 0.01 eV (0.7%). Like atoms' core levels in the perfect cells differ by up to 0.04 eV, and mostly by under 0.01, so a shift of under 0.1 eV means little. Searching 61 defects again, with three times the random moves, found a lower state at 7 of their 183 stable charges (4%).", "notes": ["In r²SCAN 2.04 electrons lie in Bader basins with no nucleus, in the vacancy or in bonds, and no atom's charge counts them.", "For Be 1s, r²SCAN's initial-state shifts are rough, and so are its screening parts. The whole shifts aren't affected."], "lines": [{"line": "Be 1s", "atom": "Be4", "which": "the Be whose bonds the defect changes most, or one of several such, which is on or near a site of its own, 1.6 Å from the nearest part of the defect", "neighbours_in_r²SCAN": "2 O at 1.65 Å", "Bader_charge_in_r²SCAN_e": 1.26, "against": "the line of Be in the perfect crystal", "shift_eV": {"r²SCAN": -1.09, "HSE06": -0.94, "PBEsol": -0.87}, "agreement_between_methods": "The three methods agree on the sign. They span 0.22 eV, or 23% of their mean size.", "alignment_and_images_included_in_r²SCAN_eV": -0.08, "reference_sites_in_r²SCAN": [{"neighbours": "4 O at 1.64 to 1.65 Å", "Bader_charge_e": 1.72}]}, {"line": "O 1s", "atom": "O9", "which": "of the O at and around the defect, the one with the largest initial-state shift, which is on or near a site of its own, 2.7 Å from the nearest part of the defect", "neighbours_in_r²SCAN": "4 Be at 1.64 to 1.66 Å", "Bader_charge_in_r²SCAN_e": -1.75, "against": "the line of O in the perfect crystal", "shift_eV": {"r²SCAN": -0.14, "HSE06": -0.13, "PBEsol": -0.13}, "agreement_between_methods": "The three methods agree on the sign. They span 0.01 eV, or 8% of their mean size.", "parts_in_r²SCAN_eV": {"initial_state": 0.08, "screening": -0.22}, "alignment_and_images_included_in_r²SCAN_eV": -0.08, "reference_sites_in_r²SCAN": [{"neighbours": "4 Be at 1.64 to 1.65 Å", "Bader_charge_e": -1.72}]}], "structure_in_r²SCAN": {"shape": "A 4-fold site of O is empty. A 4-fold site of O is empty. The two empty sites are 2.68 Å apart.", "largest_force_eV_per_Å": 0.03, "triplet_above_the_closed_shell_at_this_structure_and_k_point_eV": 3.59, "nearest_and_most_shifted_atoms": {"columns": "atom, x, y and z (Å from the defect's middle), Bader charge (e), and initial-state shift (eV; Be 1s and O 1s) from its own site in the perfect crystal, or for one of the defect's own atoms from its reference", "rows": ["Be1 0.630 0.364 1.553 +1.59 +0.20", "Be2 0.664 1.894 -0.562 +1.62 +0.23", "Be3 1.973 -0.373 -0.562 +1.63 +0.23", "Be4 -0.631 -0.365 -0.532 +1.26 +0.27", "Be5 -1.991 0.376 1.613 +1.63 +0.24", "Be6 -0.670 -1.913 1.613 +1.63 +0.24", "Be7 0.673 0.388 -2.725 +1.63 +0.23", "O8 0.667 0.385 3.250 -1.74 -0.05", "O9 -1.999 0.383 -1.082 -1.75 +0.08", "O10 -0.667 -1.924 -1.082 -1.75 +0.08", "O11 -0.665 -0.384 -3.268 -1.74 +0.08", "O12 0.672 1.933 -3.269 -1.74 +0.08", "O13 -0.673 -1.941 3.265 -1.74 +0.03", "O14 -2.017 0.388 3.265 -1.74 +0.03", "O15 2.011 -0.385 -3.270 -1.74 +0.08", "O16 2.008 2.704 -1.090 -1.74 +0.02"]}, "primitive_cell_Å": ["2.6907 0.0000 0.0000", "-1.3454 2.3303 0.0000", "0.0000 0.0000 4.3706"], "supercell_matrix": [[-3, -5, 1], [-5, -3, -1], [4, 1, -2]], "nearest_image_Å": 12.5}, "run_times": ["r²SCAN relaxation in VASP, with core levels and a triplet's single point (222 atoms): 477 s on 16 vCPUs (AMD EPYC).", "r²SCAN relaxation of the perfect cell in VASP, with core levels (224 atoms): 248 s on 16 vCPUs (AMD EPYC).", "r²SCAN single point in VASP, and its Bader charges in critic2, 2 runs (222 to 224 atoms): 191 to 473 s each on 16 vCPUs (AMD EPYC).", "r²SCAN single points without a core hole and with each, in VASP, from a semilocal warm-up, 3 runs (222 to 224 atoms): 400 to 742 s each on 16 vCPUs (AMD EPYC).", "HSE06 single point without a core hole, in VASP, from a semilocal warm-up, 2 runs (222 to 224 atoms): 876 to 1,091 s each on 16 vCPUs (AMD EPYC, Intel Xeon).", "HSE06 single point with a core hole, in VASP, from a semilocal warm-up, 4 runs (222 to 224 atoms): 675 to 931 s each on 16 vCPUs (AMD EPYC).", "PBEsol single points without a core hole and with each, in VASP, from a semilocal warm-up, 3 runs (222 to 224 atoms): 211 to 415 s each on 16 vCPUs (AMD EPYC, Intel Xeon).", "PBEsol single point without a core hole, in VASP, from a semilocal warm-up (224 atoms): 63 s on 16 vCPUs (AMD EPYC)."]}